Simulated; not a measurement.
{"formula": "C20H18O", "space_group": "P-1", "property": "refractive index and optical absorption", "method": {"name": "r²SCAN+rVV10 by independent particles, moved to HSE06's gap, without excitons, local fields, phonons or spin–orbit coupling", "program": "dft", "known_error": "In our tests on three crystals of molecules or rare-gas atoms the refractive index was 6 to 9% too high, partly because their relaxed cells are denser than the measured ones."}, "notes": ["Local fields, which are strong in a molecule or a molecular ion, would lower the index most along its bonds, and can halve the birefringence, though they hardly changed a carbonate's.", "The onsets rest on HSE06's gap, which is too narrow in such crystals, and leave out excitons, which lower a real edge and so take back much of that error, or reverse it. In our two tests, that gap lay 0.3 and 0.4 eV above the measured edge of absorption.", "Coordinates of k are in the reciprocal axes of the conventional cell.", "The remaining notes are on the crystal's structure and ground state.", "In a crystal of molecules, the gap in r²SCAN+rVV10 was typically 35 to 45% narrower than by G₀W₀ in our tests."], "values": {"refractive_index_at_long_wavelengths": 1.83, "electronic_permittivity": 3.35, "refractive_index_at_589_nm": 1.89, "refractive_index_at_589_nm_by_polarisation": {"at 32° from c": 1.77, "at 52° from b": 1.81, "at 23° from a": 2.08}, "birefringence_at_long_wavelengths": 0.256, "birefringence_at_589_nm": 0.304, "abbe_number": 18, "onset_of_direct_absorption_at_1_per_μm_eV": 3.36, "onset_above_band_gap_eV": 0.09, "onset_of_direct_absorption_at_10_per_μm_eV": 4.29, "direct_absorption_at_589_nm_per_μm": 0, "efficiency_of_an_ideal_solar_cell_0.5_μm_thick_by_direct_absorption_percent": 1.3}, "structure": {"cell": {"a": 7.838, "b": 9.518, "c": 9.821, "alpha": 109.35, "beta": 101.65, "gamma": 92.06}, "sites": [["C", "2i", 0.0106, 0.013, 0.2717], ["C", "2i", 0.0501, 0.7873, 0.5179], ["C", "2i", 0.0619, 0.1166, 0.4176], ["C", "2i", 0.0954, 0.6612, 0.139], ["C", "2i", 0.1007, 0.4092, 0.281], ["C", "2i", 0.1578, 0.9916, 0.8144], ["C", "2i", 0.162, 0.9305, 0.2398], ["C", "2i", 0.1646, 0.797, 0.1047], ["C", "2i", 0.2174, 0.7922, 0.6019], ["C", "2i", 0.2227, 0.0966, 0.971], ["C", "2i", 0.2485, 0.1051, 0.4818], ["C", "2i", 0.2481, 0.5892, 0.1859], ["C", "2i", 0.2682, 0.8916, 0.7473], ["C", "2i", 0.2569, 0.4769, 0.2494], ["C", "2i", 0.2974, 0.984, 0.3595], ["C", "2i", 0.35, 0.7648, 0.0845], ["C", "2i", 0.3959, 0.6501, 0.1567], ["C", "2i", 0.4301, 0.5067, 0.7417], ["C", "2i", 0.422, 0.4313, 0.2857], ["C", "2i", 0.4416, 0.3979, 0.8083], ["H", "2i", 0.0076, 0.7103, 0.4048], ["H", "2i", -0.021, 0.4207, 0.2113], ["H", "2i", 0.079, 0.8046, 0.0059], ["H", "2i", 0.1105, 0.2913, 0.2661], ["H", "2i", 0.0931, 0.4646, 0.3964], ["H", "2i", 0.1441, 0.0781, 0.045], ["H", "2i", 0.2196, 0.2136, 0.9786], ["H", "2i", 0.2618, 0.0768, 0.5828], ["H", "2i", 0.3088, 0.7189, 0.5535], ["H", "2i", 0.3038, 0.5447, 0.7109], ["H", "2i", 0.3312, 0.2118, 0.5147], ["H", "2i", 0.3571, 0.0803, 0.0144], ["H", "2i", 0.3498, 0.7174, 0.9665], ["H", "2i", 0.3261, 0.3528, 0.8313], ["H", "2i", 0.3989, 0.8925, 0.8112], ["H", "2i", 0.4246, 0.943, 0.3689], ["H", "2i", 0.4448, 0.8649, 0.132], ["H", "2i", 0.4341, 0.3448, 0.3355], ["O", "2i", 0.0582, 0.3724, 0.8675]], "relaxed_in": "r²SCAN+rVV10", "starting_structure": "a measured one from the Crystallography Open Database"}, "ground_state": {"method": "r²SCAN+rVV10", "program": "dft", "energy_above_hull_meV_per_atom": 147, "magnetic_order": "none"}, "notes_on_the_results": {"notes": ["Every transition is moved up by 0.77 eV, which makes the least direct gap 3.35 eV, as in HSE06. The band gap in HSE06 is 3.27 eV, and without phonons nothing is absorbed between the two.", "The transition across r²SCAN+rVV10's least direct gap, at the zone-boundary point k = (0.5, −0.5, 0), is weak: its Kane energy 2|p|²/m is 0.09 eV, as a mean over polarisations. The first transition at that point whose mean Kane energy is 1 eV or more lies 1.14 eV higher.", "Some polarisation reaches 1 per μm at 3.35 eV, and each has done so by 3.71 eV. But they don't all reach it at once until 4.05 eV.", "Up to 10 eV, the mean ε₂, smoothed by 0.1 eV, has peaks of 4.6 at 4.6 eV, 3.3 at 5.2 eV and 3.9 at 5.8 eV."]}, "run_times": {"this_property": ["HSE06 single point with band energies (78 atoms, 18 k-points, bands at 6 k-points): 47 s on 32 vCPUs (Intel Xeon).", "r²SCAN+rVV10 single point with independent-particle optics (78 atoms, 36 k-points, 277 bands, k·p interpolation between the k-points): 75 s on 16 vCPUs (Intel Xeon).", "r²SCAN+rVV10 single point with independent-particle optics (78 atoms, 36 k-points, 1 k-point for the optics, 105 empty bands): 60 s on 16 vCPUs (Intel Xeon).", "Together these used 61 vCPU-minutes."]}}